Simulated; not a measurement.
{"formula": "Sn4OSe3", "space_group": "Pmn2_1", "property": "refractive index and optical absorption", "method": {"name": "r²SCAN+rVV10 by independent particles, moved to HSE06's gap, without excitons, local fields, phonons or spin–orbit coupling", "program": "dft", "known_error": "In our tests on 54 crystals with direct gaps over 1.2 eV, it missed the refractive index measured below the gap by 3% on average, while Abbe numbers were about a quarter too high, and absorption near the edge was often only half the measured."}, "notes": ["Coordinates of k are in the reciprocal axes of the conventional cell."], "caution": "Some of these results are doubtful; see the notes after them.", "values": {"refractive_index_at_long_wavelengths": 3.4, "electronic_permittivity": 11.5, "refractive_index_at_589_nm": 4.07, "refractive_index_at_589_nm_by_polarisation": {"along a": 4.22, "along b": 4.1, "along c": 3.96}, "birefringence_at_long_wavelengths": 0.056, "birefringence_at_589_nm": 0.261, "abbe_number": null, "onset_of_direct_absorption_at_1_per_μm_eV": 1.57, "onset_above_band_gap_eV": 0.7, "onset_of_direct_absorption_at_10_per_μm_eV": 1.72, "direct_absorption_at_589_nm_per_μm": 23, "efficiency_of_an_ideal_solar_cell_0.5_μm_thick_by_direct_absorption_percent": 14.1}, "structure": {"cell": {"a": 10.146, "b": 7.063, "c": 6.082}, "sites": [["Sn", "2a", 0, 0.1017, 0], ["Sn", "2a", 0, 0.7349, 0.4589], ["Sn", "4b", 0.1815, 0.7116, 0.9582], ["O", "2a", 0, 0.6506, 0.7902], ["Se", "2a", 0, 0.105, 0.5574], ["Se", "4b", 0.2151, 0.3353, 0.0432]], "relaxed_in": "r²SCAN+rVV10", "starting_structure": "a calculated one from the Alexandria database"}, "ground_state": {"method": "r²SCAN+rVV10", "program": "dft", "energy_above_hull_meV_per_atom": 124, "magnetic_order": "none"}, "notes_on_the_results": {"notes": ["Every transition is moved up by 0.28 eV, which makes the least direct gap 1.48 eV, as in HSE06. The band gap in HSE06 is 0.88 eV, and without phonons nothing is absorbed between the two.", "The transition across r²SCAN+rVV10's least direct gap, at a point near k = (0, 0.5, 0.38), is forbidden or nearly so: its Kane energy 2|p|²/m is under 0.01 eV. The first transition at that point whose mean Kane energy is 1 eV or more lies 0.97 eV higher.", "The polarisations' onsets lie close together: their spread, from where one reaches 1 per μm to where all do, is 0.02 eV.", "Up to 8 eV, the mean ε₂, smoothed by 0.1 eV, has peaks of 18 at 2.8 eV and 13 at 4.1 eV.", "Light of 589 nm lies above the direct gap, so the index there is the real part of a complex one, which we haven't tested and which can change fast with the wavelength. The mean index rises by 0.1119 from 656 to 486 nm, for an Abbe number of 27.4, which doesn't count, since the crystal absorbs at or near those wavelengths.", "Sunlight (AM1.5G) offers 52.1 mA/cm² above the band gap of 0.88 eV, of which a film 500 nm thick on a mirror, with no reflection at its front, absorbs 26.7 by direct transitions. With only the radiative loss of a perfect absorber with that gap, a film's efficiency would be 14.1%. With so indirect a gap a real film also absorbs with a phonon's help, as silicon does, and could be far more efficient.", "The onsets share the error of HSE06's gap. In our tests on 27 semiconductors to which it gave under 1 eV, HSE06 missed the measured gap by 0.2 eV on average.", "The remaining notes are on the crystal's structure and ground state.", "At its size, the gap in r²SCAN+rVV10 is typically 20 to 40% too narrow, by our tests, and can be under half the real one."]}, "run_times": {"this_property": ["HSE06 single point with band energies (16 atoms, 54 k-points, bands at 9 k-points): 43 s on 32 vCPUs (Intel Xeon).", "r²SCAN+rVV10 single point with independent-particle optics (16 atoms, 90 k-points, 188 bands, k·p interpolation between the k-points): 58 s on 16 vCPUs (Intel Xeon).", "r²SCAN+rVV10 single point with independent-particle optics (16 atoms, 90 k-points, 1 k-point for the optics, 25 empty bands): 32 s on 16 vCPUs (Intel Xeon).", "Together these used 47 vCPU-minutes."]}}